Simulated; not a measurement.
{"formula": "AgFeSe2", "space_group": "I-42d", "property": "relaxed structure and ground state", "method": {"name": "BEEF-vdW", "program": "VASP 6.6.1", "in_general": "The crystal is relaxed with density functional theory in VASP, a plane-wave PAW code, using BEEF-vdW, a nonlocal van der Waals functional that was trained on molecules, solids and surfaces, with spin. DFT starts from a learned potential's guess (PET-MAD or PET-OMat) where that lies near the starting structure, and from the starting structure too where the guess goes far. A few collinear magnetic orders are tried wherever a moment survives, and the relaxation keeps the starting symmetry unless such an order lowers it. All this is at 0 K, for perfectly ordered crystals, without zero-point energy, spin–orbit coupling or a Hubbard U. VASP gives the energies, forces and stresses, and our own optimiser moves the atoms and the cell, with the stress corrected for the finite cutoff."}, "structure": {"cell": {"a": 6.013, "c": 11.107}, "sites": [["Ag", "4a", 0, 0, 0], ["Fe", "4b", 0, 0, 0.5], ["Se", "8d", 0.2946, 0.25, 0.125]], "relaxed_in": "BEEF-vdW", "starting_structure": "a calculated one from the Alexandria database", "before_relaxation": {"space_group": "I-42d", "cell": {"a": 5.92, "c": 11.084}, "sites": [["Ag", "4a", 0, 0, 0], ["Fe", "4b", 0, 0, 0.5], ["Se", "8d", 0.2869, 0.25, 0.125]]}}, "values": {"volume_Å3_per_atom": 25.1, "density_g_per_cm3": 5.32, "formation_energy_eV_per_atom": -0.196, "band_gap_eV": 0.25, "least_direct_gap_eV": 0.59, "magnetic_order": "antiferromagnetic", "net_spin_moment_μB_per_formula_unit": 0.0, "largest_atomic_spin_moment_μB": 3.22}, "notes_on_the_results": {"notes": ["Relaxed AgFeSe₂: space group I-42d, 8 atoms in the primitive cell, 25.10 Å³ per atom, 5.32 g/cm³", "Neighbours: Ag has 4 Se at 2.71 Å [AgSe₄ tetrahedron, angles 105 to 118°]. Fe has 4 Se at 2.39 Å [FeSe₄ tetrahedron]. Se has 2 Fe at 2.39 Å (118° apart) and 2 Ag at 2.71 Å.", "Formation energy: −0.196 eV per atom, from fcc Ag (space group Fm-3m), ferromagnetic bcc Fe (space group Im-3m) and trigonal Se (space group P3_121).", "Magnetism: antiferromagnetic, with no net moment. Spins are opposed in all of the Fe–Fe pairs at 4.09 Å. The spins form alternating (001) layers, 2.8 Å apart. The moments within atomic spheres, whose radii are about 0.4 of each atom's shortest bond and so grow with it, are Fe ±3.22 μB.", "This is the lowest state found from 11 collinear starts. On the structure relaxed from parallel spins, rougher runs with fewer k-points give the states these energies in meV per Fe, by the share of Fe–Fe pairs that are opposed: this order (all at 4.12 Å and none at 6.03 Å), −401; 3/4 at 4.12 Å and half at 6.03 Å, −334; half at 4.12 Å and all at 6.03 Å, −242; half at 4.12 Å and none at 6.03 Å, −241; parallel, 0. With each relaxed and with the full k-points, this state lies 421 meV per Fe below parallel spins. The list leaves out further states, from −140 up. In the list, the state at 0 is a metal.", "Band gap (BEEF-vdW): 0.25 eV, indirect, from the zone-boundary point k = (0.5, 0.5, 0) to the zone-boundary point k = (0, 0, 1). The least direct gap is 0.59 eV, at the zone-boundary point k = (0, 0, 1). Here k is in the reciprocal axes of the conventional cell."]}, "run_times": {"this_calculation": ["The learned potential PET-OMat, first guess at the structure, which DFT may not use (8 atoms): 9 s on 4 vCPUs (AMD EPYC).", "VASP, BEEF-vdW single point, 12 runs (8 atoms): from 73 s (147 k-points, spin-polarised, light settings) to 10 min (147 k-points, light settings) on 16 vCPUs, summing to 35 min.", "VASP, BEEF-vdW single point, 4 runs (16 atoms, 64 k-points, spin-polarised, light settings): 3.7 to 7.0 min each on 32 vCPUs, summing to 21 min.", "The learned potential PET-OMat, finite-difference Hessian to precondition DFT's relaxation, 4 runs (8 atoms): 9 to 10 s each on 4 vCPUs (AMD EPYC), summing to 38 s.", "VASP, BEEF-vdW relaxation, 4 runs (8 atoms, spin-polarised): from 7.2 min (5×5×5 k-mesh, 3 steps) to 18 min (5×5×5 k-mesh, 5 steps) on 16 vCPUs, summing to 45 min.", "VASP, BEEF-vdW single point with band energies (8 atoms, 5×5×5 k-mesh, bands at 217 k-points, spin-polarised): 16 min on 16 vCPUs (AMD EPYC).", "Together these used 37 vCPU-hours."]}}